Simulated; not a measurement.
{"formula": "LiY(BH4)4", "space_group": "P-42m", "property": "quasiparticle band gap", "method": {"name": "G₀W₀ from r²SCAN, without phonons or spin–orbit coupling, but for the values that name the coupling", "program": "dft", "known_error": "In our tests on 11 crystals to which it gave over 7 eV, G₀W₀ from r²SCAN missed the measured band gap by 0.45 eV on average and by up to 0.9, and was too wide in all five oxides and too narrow in three of four fluorides."}, "notes": ["For the gap with spin–orbit coupling, each band edge is moved as the coupling moves it in r²SCAN.", "Excitons absorb light below this gap: by some tens of meV in a covalent semiconductor, by up to several tenths of an eV in an oxide, and by 1 to 4 eV where molecular ions or separate groups, such as NO₂⁻ or VO₄³⁻, hold them.", "The DFT code gives the quasiparticle levels, and our own scripts extrapolate them in plane waves and k-points and interpolate them onto a denser mesh of k-points.", "Coordinates of k are in the reciprocal axes of the conventional cell."], "caution": "Some of these results are doubtful; see the notes after them.", "structure": {"cell": {"a": 6.127, "c": 5.538}, "sites": [["Li", "1a", 0, 0, 0], ["Y", "1d", 0.5, 0.5, 0], ["B", "4n", 0.2517, 0.2517, 0.2197], ["H", "4n", 0.131, 0.131, 0.3258], ["H", "4n", 0.2344, 0.2344, 0.9974], ["H", "8o", 0.2131, 0.4442, 0.2664]], "relaxed_in": "r²SCAN+rVV10", "starting_structure": "a calculated one from the Materials Project"}, "values": {"band_gap_eV": 9.05, "gap_type": "indirect", "valence_top_at": "M", "conduction_bottom_at": "near k = (0.17, 0.17, 0)", "least_direct_gap_eV": 9.34, "least_direct_gap_at": "near k = (0.27, 0.2, 0)", "numerical_error_eV": 0.06, "quasiparticle_weight_at_valence_top": 0.81, "quasiparticle_weight_at_conduction_bottom": 0.84, "gap_between_the_same_states_in_r²SCAN_eV": 6.08, "gap_between_the_same_states_with_bare_exchange_eV": 14.8, "band_gap_with_spin_orbit_eV": 9.03, "conduction_bottom_with_spin_orbit_at": "near k = (0.12, 0.12, 0)", "least_direct_gap_with_spin_orbit_eV": 9.32}, "ground_state": {"method": "r²SCAN+rVV10", "program": "dft", "energy_above_hull_meV_per_atom": 15, "band_gap_eV": 6.03, "magnetic_order": "none"}, "notes_on_the_results": {"notes": ["Those differ slightly, which adds to the error of any difference between the runs, and can by itself fail a check.", "G₀W₀ starts from r²SCAN without rVV10, whose gap on this structure is 6.07 eV.", "On 32 k-points, with the screening and the empty bands cut off at 100 eV, G₀W₀'s gap is an unconverged 8.92 eV. Extrapolating the mesh, from 16 and 32 points, changes that by −0.01 eV. Extrapolating the basis, by runs with harder PAW files and cutoffs of up to 260 eV on a coarser mesh, and by a remainder that is fitted to higher cutoffs in small cells, changes it by +0.13 eV. An edge lies between the mesh's points, where the correction is interpolated. The numerical error is about ±0.06 eV, mostly from the basis."]}, "run_times": {"this_property": ["G₀W₀@r²SCAN quasiparticle energies with their ground state, 3 runs (22 atoms, 493 bands, 100 eV screening cutoff): from 10 s (2 k-points) to 89 s (32 k-points) on 4 vCPUs (Intel Xeon), summing to 2.3 min.", "G₀W₀@r²SCAN quasiparticle energies with their ground state, 3 runs (22 atoms, 2 k-points): from 66 s (529 bands, 105 eV screening cutoff) to 13 min (2,001 bands, 260 eV screening cutoff) on 4 vCPUs (Intel Xeon), summing to 17 min.", "r²SCAN+rVV10 single point with band energies, 2 runs (22 atoms, 48 k-points): 10 s (bands at 3 k-points) and 11 s (bands at 5 k-points) on 4 vCPUs (Intel Xeon).", "r²SCAN single point, 2 runs (22 atoms): 9 s (48 k-points) and 15 s (180 k-points) on 4 vCPUs (AMD EPYC).", "r²SCAN single point with band energies (22 atoms, 48 k-points, bands at 55 k-points): 6 s on 16 vCPUs (AMD EPYC).", "r²SCAN single point with band energies, 2 runs (22 atoms, 48 k-points): 10 s (bands at 23 k-points) and 12 s (bands at 30 k-points) on 4 vCPUs (AMD EPYC).", "r²SCAN+SOC single point with band energies (22 atoms, 48 k-points, with a search for the band edges over many further k-points): 9 s on 16 vCPUs (AMD EPYC).", "r²SCAN single point with band energies (22 atoms, 48 k-points, bands at 3 k-points): 11 s on 4 vCPUs (Intel Xeon).", "Together these used 86 vCPU-minutes."]}}